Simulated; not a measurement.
{"formula": "UMnB4", "space_group": "Pbam", "property": "relaxed structure and formation energy", "method": {"name": "r²SCAN", "program": "dft", "known_error": "On compounds of Pa to Cm in our tests, with or without rVV10, it missed over 50 measured formation enthalpies by 0.07 to 0.08 eV per atom and 147 volumes by 2.2% on average."}, "notes": ["A learned potential took the relaxation's first steps, and DFT finished it. No distortion of lower symmetry was looked for, except any that an order of spins or orbitals brings, so the crystal may be unstable against one.", "The values with spin–orbit coupling rest on a further run, with no atom moved and the spins started along c. All the others leave it out. With Pa to Cm we haven't tested the coupling's effect on the formation energy, which can differ much between functionals.", "The hull is built from a list of measured and predicted phases of these elements, in the same method. Most of those were relaxed by a learned potential and then loosely by DFT, which in a few left the potential's cell as it was.", "In our tests the cohesive energies of 22 transition metals missed by 0.4 eV per atom on average, and a compound carries its elements' errors in proportion.", "In our tests the cohesive energies of Th to Cm missed by up to 1 eV per atom.", "The states at the Fermi level are averaged over about 0.1 eV.", "A label such as B1 counts that element's sites, in the structure's order.", "A partly filled 5f shell has several states in r²SCAN, and a calculation can end in one that is up to 0.1 eV per atom above the lowest, with another gap and another ranking of the magnetic orders. In our tests, r²SCAN's volumes for metals with moments on uranium ran from 4% too small to 7% too large.", "The moments on uranium are the spins alone, without the orbital moment, which opposes the spin and is usually as large or larger. The real moments on uranium, and their order, may be quite different, and in many such metals they vanish.", "Uranium has no stable isotope, so this crystal is radioactive.", "DFT can miss strong correlation in the 5f bands of uranium, so the real states at the Fermi level may be quite different.", "r²SCAN can give a metal moments that are too large, or that the real one lacks, and can choose the wrong order."], "values": {"formation_energy_eV_per_atom": -0.555, "energy_above_hull_meV_per_atom": 11, "cohesive_energy_eV_per_atom": 6.13, "band_gap_eV": 0.0, "states_at_fermi_level_per_eV_per_atom": 0.32, "unenhanced_sommerfeld_coefficient_mJ_per_K2_per_mol_of_atoms": 0.76, "density_g_per_cm3": 9.61, "volume_Å3_per_atom": 9.68, "magnetic_order": "antiferromagnetic", "kind_of_order_is_decided_in_this_method": true, "net_moment_μB_per_formula_unit": 0.0, "formation_energy_with_spin_orbit_eV_per_atom": -0.576, "band_gap_with_spin_orbit_eV": 0.0, "states_at_fermi_level_with_spin_orbit_per_eV_per_atom": 0.48, "dimensions_of_bonding": 3, "is_polar": false, "nearest_neighbours_Å": {"B–B": 1.69, "Mn–B": 2.24, "U–B": 2.6}, "neighbours": {"U": "14 B at 2.60 to 2.72 Å, 4 Mn at 2.95 to 3.07 Å and 5 U (2 at 3.48, 2 at 3.71 and 1 at 3.73 Å)", "Mn": "10 B at 2.24 to 2.33 Å, 1 Mn at 2.58 Å and 4 U at 2.95 to 3.07 Å", "B1": "3 B (1 at 1.73, 1 at 1.78 and 1 at 1.82 Å), 2 Mn at 2.29 Å and 4 U (2 at 2.66 and 2 at 2.72 Å)", "B2": "3 B (1 at 1.69 and 2 at 1.73 Å), 4 Mn (2 at 2.32 and 2 at 2.33 Å) and 2 U at 2.60 Å", "B3": "3 B (1 at 1.73, 1 at 1.77 and 1 at 1.81 Å), 2 Mn at 2.29 Å and 4 U (2 at 2.68 and 2 at 2.72 Å)", "B4": "3 B (1 at 1.78, 1 at 1.81 and 1 at 1.82 Å), 2 Mn at 2.24 Å and 4 U at 2.70 Å"}, "lowest_mixture_of_other_formulas": [{"formula": "UMn2B6", "space_group": "Immm", "share_of_atoms": 0.75, "formation_energy_eV_per_atom": -0.556, "structure_is_by_analogy": true}, {"formula": "UB2", "space_group": "P6/mmm", "share_of_atoms": 0.25, "formation_energy_eV_per_atom": -0.597, "structure_is_from": "the Materials Project"}], "energy_above_that_mixture_meV_per_atom": 11}, "structure": {"cell": {"a": 5.869, "b": 11.371, "c": 3.482}, "sites": [["U", "4g", 0.1274, 0.1504, 0], ["Mn", "4g", 0.1348, 0.4101, 0], ["B", "4h", 0.0257, 0.6911, 0.5], ["B", "4h", 0.113, 0.5457, 0.5], ["B", "4h", 0.1359, 0.9664, 0.5], ["B", "4h", 0.2161, 0.8129, 0.5]], "relaxed_in": "r²SCAN", "before_relaxation": {"source": "a calculated one from the Materials Project", "space_group": "Pbam", "cell": {"a": 5.849, "b": 11.356, "c": 3.433}, "sites": [["U", "4g", 0.1262, 0.1503, 0], ["Mn", "4g", 0.135, 0.4091, 0], ["B", "4h", 0.0267, 0.6913, 0.5], ["B", "4h", 0.1141, 0.5458, 0.5], ["B", "4h", 0.1359, 0.9665, 0.5], ["B", "4h", 0.2169, 0.8128, 0.5]]}}, "notes_on_the_results": {"notes": ["The formation energy is relative to α-U, antiferromagnetic δ-Mn (lower in r²SCAN than its usual form) and α-rhombohedral B.", "Another structure of this formula, one built by analogy with a form of UReB₄, in space group Cmmm, is level with the crystal, and has nearly the same volume.", "The relaxed crystal is itself among the listed phases, one from the Materials Project, and the Materials Project or the COD lists a sample in its space group."]}, "run_times": {"relaxation_and_ground_state": ["The learned potential PET-OMat, first guess at the structure, which DFT may not use (24 atoms): 10 s on 4 vCPUs (AMD EPYC).", "r²SCAN single point, 2 runs (24 atoms): 29 s (150 k-points, light settings) and 81 s (48 k-points, spin-polarised) on 4 vCPUs (AMD EPYC).", "r²SCAN single point, 63 runs (spin-polarised): from 24 s (24 atoms, 150 k-points, light settings) to 9.9 min (24 atoms, 112 k-points, light settings) on 16 vCPUs, summing to 97 min.", "r²SCAN relaxation, 10 runs (spin-polarised): from 3.8 min (24 atoms, 180 k-points, 5 steps) to 16 min (24 atoms, 162 k-points, 12 steps) on 16 vCPUs (AMD EPYC), summing to 78 min.", "r²SCAN relaxation, with its SCF unconverged (24 atoms, 180 k-points, spin-polarised): 3.8 min on 16 vCPUs (AMD EPYC).", "r²SCAN single point with band energies (48 atoms, 180 k-points, bands at 110 k-points, spin-polarised): 4.2 min on 16 vCPUs (AMD EPYC).", "r²SCAN single point with density of states (48 atoms, 75 k-points, 600-point k-mesh for the density of states, spin-polarised): 2.4 min on 16 vCPUs (AMD EPYC).", "r²SCAN+SOC single point with density of states (48 atoms, 75 k-points, 600-point k-mesh for the density of states): 46 min on 16 vCPUs (AMD EPYC).", "Together these used 62 vCPU-hours."]}}